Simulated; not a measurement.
{"material": "amorphous As₃₉S₄₀Se₂₁", "family": "selector and phase-change alloys", "design": {"base": "Se", "second": "As", "second_percent": 39, "third": "S", "third_percent": 40, "fourth": null, "fourth_percent": 0}, "nominal_atomic_percent": {"As": 39.0, "S": 40.0, "Se": 21.0}, "method": "One cell of this glass, which learned potentials quenched from the melt and DFT then relaxed. One cell's values scatter about the glass's. The melts were cooled under a load, which was chosen to bring six trial glasses near their measured densities. So fast a quench leaves more disorder than a real glass has, and the composition may really crystallise or unmix. VASP then calculated the cells in r²SCAN+rVV10 at one k-point, without spin. A cell counts as relaxed if no force is over 0.15 eV/Å. A learned potential proposes how the ions follow a strain or a field, and directions in which it slides are pinned. That can leave one cell's modulus a fifth too high. The moduli are Voigt's averages, an upper bound. Neighbours are counted within 0.4 Å of the sum of their covalent radii but not across four-membered rings, and their means are over the atoms. The mean bond length averages each kind of bond's median. The formation energy is from the elements' crystals and molecules, whose runs had their own cutoff and k-meshes, with no correction. The electrons' responses are plain r²SCAN's. The spectrum is of independent electrons on a finer mesh, with the empty bands raised by HSE06's shift. Tauc's line is fitted where α is 100,000 to 400,000 per cm. The index is at 1550 nm, from that spectrum alone. The index leaves out the defects' absorption, below the Tauc gap or under 0.25 eV in r²SCAN. A nearly gapless cell's index can be a fifth from the others'.", "check_against_measurements": {"summary": "Against measurements on chalcogenide films and glasses, this method's mean error, and its root-mean-square error in a change, were: density 3% low and 4% (32 cases, and 1 with no value); Young's modulus 14% low and 20% (32 cases); index 7% high and 11% (18 cases); dielectric constant κ 4% high and 24% (8 cases, and 2 with no value); Tauc gap 22% low and 29% (27 cases). Over amorphous materials of all sorts, they were 1% high and 2% for 50 bond lengths, and 1% high and 13% for 53 coordination numbers. Between like materials the Tauc gap did no better than predicting no change. There were too few cases to judge dielectric constant κ. No formation energy or thermal conductivity was compared.", "properties": {"density": {"bar": "met", "least_change_taken_as_resolved": "10%"}, "Young's modulus": {"bar": "missed, with an error in a change of 20%, against a bar of 13% and 44% for predicting no change", "least_change_taken_as_resolved": "22%"}, "refractive index": {"bar": "missed, with an error in a change of 11%, against a bar of 3.5% and 22% for predicting no change", "least_change_taken_as_resolved": "13%"}, "mean bond length": {"bar": "missed, with an error in a change of 2.7% among films, against a bar of 2% and 22% for predicting no change", "least_change_taken_as_resolved": "4%"}, "mean coordination number": {"bar": "missed, with an error in a change of 13% (15% among films), against a bar of 10% and 69% for predicting no change", "least_change_taken_as_resolved": "17%"}}, "failed": {"Tauc gap, between like materials": "an error in a change of 29%, against a bar of 9% and 24% for predicting no change"}}, "atoms_in_the_cell": {"As": 40, "S": 41, "Se": 21}, "density_g_per_cm3": 3.503, "youngs_modulus_gpa": 12.357, "mean_coordination": 2.392, "mean_bond_length_angstrom": 2.326, "formation_energy_ev_per_atom": -0.058, "static_dielectric_constant": 8.792, "refractive_index": 2.528, "tauc_gap_ev": 2.017, "bulk_modulus_gpa": 11.757, "shear_modulus_gpa": 4.663, "electronic_dielectric_constant": 6.266, "hse06_gap_between_levels_at_gamma_ev": 2.056, "failures": [], "structure_from_the_learned_potential": {"cubic_cell_side_angstrom": 14.014, "positions_angstrom": {"As": [[8.841, 6.208, 9.908], [4.305, 2.605, 10.512], [4.822, 13.912, 13.982], [7.658, 11.114, 4.354], [4.194, 4.587, 13.047], [5.794, 3.961, 2.22], [12.146, 10.936, 1.793], [3.264, 8.376, 2.719], [5.731, 4.752, 8.256], [13.52, 5.97, 11.951], [1.496, 13.193, 1.175], [13.193, 5.364, 1.582], [11.438, 3.357, 13.089], [12.972, 0.642, 8.123], [2.552, 11.572, 11.802], [9.394, 9.959, 10.466], [6.705, 1.769, 4.927], [10.89, 0.668, 11.046], [11.558, 9.05, 7.776], [8.351, 5.26, 6.12], [4.823, 10.345, 2.89], [12.04, 2.603, 3.319], [1.819, 13.965, 11.408], [7.689, 0.16, 2.132], [7.92, 3.9, 13.79], [13.874, 9.219, 4.891], [3.062, 9.123, 9.309], [0.524, 7.376, 8.223], [7.937, 6.671, 1.304], [6.069, 9.357, 8.094], [2.318, 4.702, 7.457], [4.208, 12.703, 7.29], [9.122, 11.66, 7.522], [11.601, 8.77, 13.059], [7.897, 0.161, 12.532], [13.343, 5.745, 4.984], [2.892, 1.482, 6.593], [0.116, 13.992, 4.009], [10.668, 0.916, 6.082], [1.085, 8.888, 13.935]], "S": [[11.117, 1.956, 8.047], [3.81, 5.776, 8.848], [2.183, 2.55, 8.443], [9.598, 5.192, 8.049], [2.032, 0.595, 2.831], [12.803, 3.915, 11.349], [11.479, 4.794, 3.966], [1.485, 7.174, 6.245], [6.671, 5.58, 10.158], [8.659, 8.332, 9.026], [8.317, 2.003, 3.347], [1.55, 9.671, 2.027], [12.217, 7.724, 4.691], [0.731, 5.849, 3.166], [9.986, 11.742, 1.647], [12.051, 13.217, 6.626], [7.058, 6.013, 13.339], [3.969, 7.556, 0.693], [13.405, 3.106, 1.573], [6.429, 6.254, 6.71], [11.938, 1.16, 12.979], [0.711, 5.561, 13.854], [5.505, 0.757, 2.001], [6.303, 6.119, 2.792], [9.638, 12.922, 11.823], [9.327, 4.874, 1.312], [11.456, 6.556, 12.651], [9.063, 10.166, 5.835], [2.074, 11.16, 9.611], [12.312, 6.95, 8.072], [3.544, 12.198, 0.663], [4.959, 0.858, 7.37], [4.619, 12.79, 5.032], [0.58, 5.133, 8.754], [6.196, 9.379, 4.442], [3.891, 9.575, 7.26], [3.338, 11.388, 4.252], [12.681, 0.034, 2.369], [3.265, 8.825, 13.27], [5.563, 2.875, 12.459], [8.802, 1.103, 0.404]], "Se": [[11.781, 9.814, 10.064], [5.007, 3.457, 4.415], [9.233, 9.066, 12.713], [0.45, 10.914, 12.809], [7.995, 2.91, 6.657], [3.564, 3.958, 1.286], [6.853, 11.678, 8.406], [13.628, 10.139, 7.165], [6.693, 12.362, 13.554], [2.438, 3.535, 11.689], [13.723, 2.214, 5.032], [12.598, 13.279, 10.125], [1.848, 13.403, 7.123], [12.344, 10.992, 4.162], [9.327, 3.466, 11.827], [11.672, 8.558, 1.446], [4.119, 0.19, 10.71], [1.737, 0.979, 13.592], [5.244, 9.279, 10.354], [8.613, 10.165, 2.333], [8.559, 13.754, 6.501]]}}, "structure_relaxed_by_dft": {"cubic_cell_side_angstrom": 14.145, "positions_angstrom": {"As": [[9.048, 6.168, 9.763], [4.393, 2.589, 10.703], [4.902, 13.922, 14.091], [7.628, 11.079, 4.487], [4.173, 4.612, 13.192], [5.775, 4.132, 2.245], [11.931, 10.979, 1.607], [3.332, 8.457, 2.684], [5.777, 4.781, 8.227], [13.477, 5.996, 11.898], [1.662, 13.218, 1.298], [13.325, 5.208, 1.394], [11.607, 3.357, 13.11], [12.96, 0.606, 8.228], [2.534, 11.77, 11.978], [9.478, 9.953, 10.473], [6.669, 1.89, 5.016], [10.999, 0.543, 11.227], [11.736, 9.318, 7.806], [8.355, 5.35, 6.043], [4.88, 10.404, 3.062], [12.516, 2.44, 3.373], [1.836, 0.018, 11.632], [7.629, 0.217, 2.254], [8.038, 3.793, 14.093], [13.931, 9.932, 4.789], [3.069, 9.198, 9.595], [0.585, 7.454, 7.964], [7.993, 6.703, 1.253], [6.029, 9.472, 8.138], [2.517, 4.648, 7.663], [4.186, 12.781, 7.328], [9.046, 11.899, 7.587], [11.674, 8.764, 13.12], [8.105, 0.049, 12.881], [13.756, 6.473, 4.577], [3.006, 1.536, 6.75], [0.181, 13.953, 4.262], [10.709, 0.919, 6.103], [1.158, 8.982, 14.023]], "S": [[11.061, 1.851, 8.167], [3.915, 5.819, 9.052], [2.223, 2.597, 8.609], [9.841, 5.473, 7.789], [1.976, 0.532, 2.994], [12.753, 3.981, 11.219], [12.492, 4.873, 4.969], [1.371, 7.195, 5.78], [7.052, 5.15, 10.077], [8.572, 8.346, 9.139], [8.229, 2.117, 3.396], [1.635, 9.787, 2.003], [12.438, 8.285, 4.531], [0.78, 6.257, 2.722], [9.742, 11.624, 1.618], [12.066, 13.335, 6.657], [7.091, 5.837, 13.51], [3.989, 7.674, 0.611], [13.924, 3.061, 1.688], [6.501, 6.385, 6.804], [12.149, 1.176, 13.087], [0.582, 5.469, 13.774], [5.548, 0.992, 1.788], [6.324, 6.296, 2.777], [9.847, 12.932, 12.151], [9.411, 4.924, 1.426], [11.467, 6.542, 12.754], [9.057, 10.261, 6.031], [2.226, 11.336, 9.779], [12.523, 7.176, 7.852], [3.689, 12.229, 0.868], [5.024, 0.755, 7.521], [4.564, 12.929, 5.073], [0.59, 5.269, 8.597], [6.117, 9.4, 4.713], [3.789, 9.532, 7.471], [3.318, 11.476, 4.332], [12.563, 0.198, 2.857], [3.332, 9.012, 13.371], [5.574, 2.883, 12.7], [9.053, 0.966, 0.632]], "Se": [[11.899, 9.758, 10.173], [4.945, 3.536, 4.418], [9.333, 9.184, 12.757], [0.411, 10.968, 12.879], [8.028, 3.034, 6.7], [3.526, 4.103, 1.34], [6.758, 11.847, 8.449], [13.782, 10.446, 7.214], [6.85, 12.395, 13.889], [2.442, 3.485, 11.807], [14.044, 2.043, 5.219], [12.677, 13.325, 10.227], [1.82, 13.66, 7.23], [12.129, 11.329, 3.988], [9.428, 3.394, 12.082], [11.659, 8.582, 1.383], [4.094, 0.188, 10.78], [1.954, 0.908, 13.898], [5.337, 9.258, 10.438], [8.59, 9.992, 2.533], [8.604, 13.822, 6.215]]}}, "run_times": ["melt and quench on a learned NEP in LAMMPS, and an anneal on PET-MAD-S 1.6, 6 runs (98 to 102 atoms): 779 to 1,226 s each on 4 vCPUs (AMD EPYC, Intel Xeon).", "r²SCAN+rVV10 relaxation in VASP, 6 runs (98 to 102 atoms): 413 to 1,302 s each on 16 vCPUs (AMD EPYC, Intel Xeon).", "r²SCAN response to a field in VASP, 4 runs (98 to 102 atoms): 949 to 1,928 s each on 16 vCPUs (AMD EPYC, Intel Xeon).", "r²SCAN+rVV10 force constants in VASP, 4 runs (98 to 102 atoms): 506 to 708 s each on 16 vCPUs (AMD EPYC, Intel Xeon).", "r²SCAN+rVV10 elastic constants in VASP, 6 runs (98 to 102 atoms): 616 to 1,120 s each on 16 vCPUs (AMD EPYC, Intel Xeon).", "HSE06 levels in VASP, 4 runs (98 to 102 atoms): 138 to 269 s each on 16 vCPUs (AMD EPYC).", "r²SCAN optical spectrum in VASP, 4 runs (98 to 102 atoms): 492 to 813 s each on 16 vCPUs (AMD EPYC)."]}